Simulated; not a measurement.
{"conductor": "RuAl (CsCl type)", "boundary": "Σ3 (44-5)/(-2-27)[1-10] asymmetric tilt boundary", "disorientation_deg": 60.0, "series": ["The resistance of grain boundaries in RuAl (CsCl type): the misorientation of the (111) twin, on other planes through [1-10]", "The resistance of the Σ3 (44-5)/(-2-27)[1-10] asymmetric tilt boundary in cubic conductors"], "method": "Landauer transmission at zero bias between two semi-infinite perfect crystals, from plane-wave PAW DFT in our DFT code, in r²SCAN, PBEsol and LAK (the meta-GGA of Lebeda, Aschebrock and Kümmel), all on one structure. The junction's potential comes from a slab of 252 atoms, with about 15 Å or more of each crystal, k-points that span 57 Å or more, Fermi–Dirac occupations at 300 K and no search for lower electronic states. Each crystal's potential comes from a bulk run of its own. The plane waves fade out smoothly around 450 eV in r²SCAN, 360 eV in PBEsol and 570 eV in LAK. The conductance per area, G, is averaged over the electrons' energies at 300 K, with the atoms at rest, and is summed over 211 inequivalent k-points in r²SCAN, on a fixed mesh of 28×28. With G₁ and G₂ the perfect crystals' ballistic conductances, the specific resistance is 1/G − (1/G₁ + 1/G₂)/2, a formula that takes the arriving electrons' directions to be randomised. 1 fΩ m² is 10⁻¹⁵ Ω m². In r²SCAN, PBEsol and LAK we left out the program's second self-consistent run, at 300 K and on refined k-points.", "structure_found_by": "The clean boundary is flat, ordered and at 0 K. 5,701 trials on interatomic potentials, ranked by the learned potential PET-MAD, proposed its forms, at the crystal's own composition. r²SCAN relaxed the best in a periodic bicrystal, whose boundaries are about 14 Å apart, and this is the lowest that ended soundly, or the simplest that ties with it. It was then set between two perfect crystals at r²SCAN's lattice, which were held at the offset of that bicrystal's grains, and r²SCAN relaxed the 20 Å between them again, in a slab with about 7 Å or more of each.", "tests": "On 15 ordered grain boundaries in 11 conductors, 25 Å of each crystal in the slab changed the resistance by at most 0.5%. Relaxing a region about 10 Å thicker around each of those boundaries changed its resistance by at most 2%. As a second code, SIESTA with TBtrans repeated 200 of our smaller ordered boundaries in PBEsol, on the same structures and by the same formula. Of those, 95 had a guest, and 183 were drawn at random. It gave no result on 2 more. Our DFT code's whole resistance differed from SIESTA's by a median 1.3%, and by at most 20%.", "lab_check": "We found no usable measurement of the resistance of a boundary or fault in such a compound. On elemental metals' clean boundaries this method missed its lab check, as in earlier studies, since real polycrystals resisted up to several times as much.", "results": {"r²SCAN": {"specific_resistance_fOhm_m2": 1.57, "conductance_per_fOhm_m2": 0.4337, "perfect_crystal's_ballistic_conductance_per_fOhm_m2": {"lower grain": 1.39, "upper grain": 1.32}, "percent_of_channels_reflected": {"lower grain": 68.8, "upper grain": 67.2}, "percent_that_must_reflect_for_want_of_a_channel_at_the_same_wavevector_of_this_cell": {"lower grain": 9.0, "upper grain": 4.0}, "change_in_the_resistance_on_every_other_k_point_percent": 0.4}, "PBEsol": {"specific_resistance_fOhm_m2": 1.49, "conductance_per_fOhm_m2": 0.449, "perfect_crystal's_ballistic_conductance_per_fOhm_m2": {"lower grain": 1.39, "upper grain": 1.33}, "percent_of_channels_reflected": {"lower grain": 67.7, "upper grain": 66.1}, "percent_that_must_reflect_for_want_of_a_channel_at_the_same_wavevector_of_this_cell": {"lower grain": 9.0, "upper grain": 4.0}, "change_in_the_resistance_on_every_other_k_point_percent": 0.2}, "LAK": {"specific_resistance_fOhm_m2": 1.66, "conductance_per_fOhm_m2": 0.4169, "perfect_crystal's_ballistic_conductance_per_fOhm_m2": {"lower grain": 1.39, "upper grain": 1.32}, "percent_of_channels_reflected": {"lower grain": 70.0, "upper grain": 68.4}, "percent_that_must_reflect_for_want_of_a_channel_at_the_same_wavevector_of_this_cell": {"lower grain": 8.0, "upper grain": 4.0}, "change_in_the_resistance_on_every_other_k_point_percent": 0.3}}, "range_across_methods_as_percent_of_their_mean": 10.8, "resistivity_that_one_such_boundary_across_a_line_every_10_nm_would_add_uOhm_cm": {"r²SCAN": 15.7, "PBEsol": 14.9, "LAK": 16.6}, "copper_calculated_likewise": {"boundary": "Σ5 (210)[001] symmetric tilt boundary", "specific_resistance_fOhm_m2": {"r²SCAN": 0.142, "PBEsol": 0.14, "LAK": 0.146}, "this_boundary's_over_that": {"r²SCAN": 11, "PBEsol": 11, "LAK": 11}}, "the_boundary": {"about": "In r²SCAN, for the clean boundary in the periodic bicrystal. A bond joins unlike atoms within 3.23 Å. An atom is disturbed if its neighbours lie, as a root mean square, over a tenth of the shortest bond from their places in either grain.", "lattice_constants_A": [2.983, 2.983, 2.983], "energy_J_m2": 0.919, "excess_volume_A3_per_A2": 0.19, "repeat's_area_A2": 67.2, "the_boundary's_plane_is": "no mirror or glide plane", "disturbed_atoms_per_nm2": 38.7, "net_bonds_missing_per_nm2": 16.4, "shortest_distances_A": {"bicrystal": {"Al–Al": 2.54, "Al–Ru": 2.4, "Ru–Ru": 2.5}, "bulk": {"Al–Al": 2.98, "Al–Ru": 2.58, "Ru–Ru": 2.98}}}, "its_electrons": {"method": "r²SCAN", "percent_reflected_at_0.15_eV_below_the_Fermi_level_at_it_and_0.15_eV_above": [64, 68, 71]}, "structure": {"repeat_in_the_plane_A": [[4.2186, 0.0, 0.0], [-2.1093, 15.925, 0.0]], "lower_crystal": {"fills_the_heights_below_A": 3.515, "vectors_A": [[4.2186, 0.0, 0.0], [2.1093, 15.925, 0.0], [2.1093, 3.632, 0.3951]], "atoms_A": [["Ru", -2.109, 15.925, 6.578], ["Al", -2.109, 13.411, 7.17]]}, "atoms_between_A": [["Al", 0.0, 12.577, 3.614], ["Ru", 2.109, 6.421, 3.811], ["Al", 0.0, 0.282, 4.006], ["Ru", 0.0, 10.06, 4.203], ["Al", 2.109, 3.907, 4.412], ["Ru", 2.109, 13.694, 4.601], ["Al", 0.0, 7.542, 4.793], ["Ru", 2.109, 1.394, 5.003], ["Al", 2.109, 11.176, 5.193], ["Ru", 0.0, 5.025, 5.392], ["Al", 0.0, 14.807, 5.6], ["Ru", 2.109, 8.659, 5.785], ["Al", 0.0, 2.515, 5.984], ["Ru", 0.0, 12.296, 6.177], ["Al", 2.109, 6.139, 6.382], ["Ru", 0.0, 0.006, 6.569], ["Al", 0.0, 9.783, 6.771], ["Ru", 2.109, 3.62, 6.988], ["Al", 2.109, 13.415, 7.173], ["Ru", 0.0, 7.269, 7.347], ["Al", 2.109, 1.106, 7.597], ["Ru", 2.109, 10.898, 7.748], ["Al", 0.0, 4.756, 7.966], ["Ru", 0.0, 14.523, 8.163], ["Al", 2.109, 8.375, 8.363], ["Ru", 0.0, 2.233, 8.547], ["Al", 0.0, 12.016, 8.738], ["Ru", 2.109, 5.859, 8.941], ["Al", 2.109, 15.642, 9.122], ["Ru", 0.0, 9.509, 9.329], ["Al", 2.109, 3.327, 9.59], ["Ru", 2.109, 13.108, 9.749], ["Al", 0.0, 6.98, 9.896], ["Ru", 2.109, 0.789, 10.212], ["Al", 2.109, 10.604, 10.298], ["Ru", 0.0, 4.481, 10.539], ["Al", 0.0, 14.211, 10.735], ["Ru", 2.109, 8.095, 10.937], ["Al", 0.0, 1.966, 11.045], ["Ru", 0.0, 11.702, 11.382], ["Al", 2.109, 5.58, 11.51], ["Ru", 2.109, 15.327, 11.73], ["Al", 0.0, 9.231, 11.851], ["Al", 2.109, 12.802, 12.263], ["Ru", 2.109, 3.054, 12.304], ["Ru", 0.0, 6.802, 12.516], ["Al", 2.109, 0.486, 12.787], ["Ru", 2.109, 10.296, 12.939], ["Al", 0.0, 4.442, 12.969], ["Ru", 0.0, 13.872, 13.428], ["Al", 2.109, 7.769, 13.467], ["Al", 0.0, 2.045, 13.79], ["Ru", 0.0, 11.434, 13.975], ["Ru", 2.109, 15.566, 14.269], ["Ru", 0.0, 8.895, 14.54], ["Al", 2.109, 4.193, 14.585], ["Al", 2.109, 13.162, 14.985], ["Ru", 2.109, 1.692, 15.049], ["Al", 0.0, 6.303, 15.148], ["Ru", 2.109, 10.695, 15.433], ["Ru", 0.0, 3.743, 15.754], ["Al", 0.0, 15.169, 15.749], ["Al", 2.109, 8.233, 16.115], ["Ru", 0.0, 12.632, 16.262], ["Al", 0.0, 1.188, 16.463], ["Ru", 2.109, 5.71, 16.584], ["Al", 0.0, 10.144, 16.896], ["Ru", 2.109, 14.603, 17.079], ["Al", 2.109, 3.175, 17.21], ["Ru", 0.0, 7.635, 17.358], ["Al", 2.109, 12.123, 17.681], ["Ru", 2.109, 0.679, 17.851], ["Al", 0.0, 5.136, 17.974], ["Ru", 2.109, 9.625, 18.228], ["Al", 0.0, 14.098, 18.469], ["Ru", 0.0, 2.634, 18.608], ["Al", 2.109, 7.107, 18.794], ["Ru", 0.0, 11.579, 19.027], ["Al", 0.0, 0.119, 19.224], ["Ru", 2.109, 4.588, 19.384], ["Al", 0.0, 9.037, 19.588], ["Ru", 2.109, 13.535, 19.843], ["Al", 2.109, 2.084, 20.001], ["Ru", 0.0, 6.534, 20.173], ["Al", 2.109, 11.013, 20.407], ["Ru", 0.0, 15.488, 20.623], ["Al", 0.0, 4.033, 20.777], ["Ru", 2.109, 8.494, 20.984], ["Al", 0.0, 12.962, 21.204], ["Ru", 0.0, 1.518, 21.383], ["Al", 2.109, 5.98, 21.565], ["Ru", 0.0, 10.443, 21.779], ["Al", 2.109, 14.929, 21.997], ["Ru", 2.109, 3.476, 22.17], ["Al", 0.0, 7.931, 22.361], ["Ru", 2.109, 12.405, 22.583], ["Al", 2.109, 0.966, 22.778], ["Ru", 0.0, 5.426, 22.964], ["Al", 2.109, 9.896, 23.166], ["Ru", 0.0, 14.364, 23.372]], "upper_crystal": {"fills_the_heights_above_A": 23.457, "vectors_A": [[-4.2186, 0.0, 0.0], [2.1093, -15.925, 0.0], [2.1093, -6.9847, 0.3951]], "atoms_A": [["Ru", -2.109, 13.53, 19.803], ["Al", -2.109, 11.016, 20.395]]}}, "run_times": ["r²SCAN relaxation between two leads, in our DFT code (170 atoms): 21 s on one H100.", "r²SCAN transmission in our DFT code (252 atoms): 393 s on one H100.", "PBEsol transmission in our DFT code (252 atoms): 331 s on one H100.", "LAK transmission in our DFT code (252 atoms): 228 s on one H100."]}